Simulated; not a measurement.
{"film": "amorphous In–Ga–Zn oxide (In:Ga:Zn = 4:1:1)", "defect": "one added H", "method": "Plane-wave PAW DFT in VASP 6.6.1, with the potentials In_d, Ga_d_GW, Zn, O and H, at 450 eV, in a periodic amorphous cell of about 72 metal atoms, made self-consistent at the one k-point (¼, ¼, ¼). Each run begins with a rough one in PBEsol, which in a charged cell gives a BRMIX warning, as it starts from neutral atoms. Every run is a single point at a structure that r²SCAN relaxed in our DFT code, in a cell that a learned potential had quenched. A defect's structure is a minimum from a search about one site. It needn't be the lowest there, nor its charge the stable one. The cell has one defect for about 100 O, and a uniform background cancels any charge. Its O are matched to the perfect film's by the least movement, which also names any vacant site, and a distance from the defect is from the nearest of that site and its H. r²SCAN and LAK are meta-GGAs, and HSE06 is a screened hybrid. A quadrupole coupling, as NMR sees it, is C_Q = eQV_zz/h, where V_zz is the largest principal value in size of the electric field gradient at the nucleus, with the atoms at rest and no spin. η is that tensor's asymmetry, from 0 to 1, and near 1 the sign of C_Q means little. Q is 2.85783 for ²H, −25.58 for ¹⁷O, 772 for ¹¹⁵In, 107 for ⁷¹Ga and 122 for ⁶⁷Zn, in mb (Pyykkö, Mol. Phys. 116, 1328, 2018), the last good to 8%. The cores are frozen, so their polarisation is left out. The atoms described are any H, any hydroxyl's O, the nearest metal to any H on metal and, where electrons are trapped, the nearby metal or pair of metals whose spheres gain most s electrons in r²SCAN. Beside an H, those must also match the metals that hold the electrons in our DFT code. If that leaves no O or no metal, the most changed one is added, which is that within 4 Å whose 1s level the defect moves most, up or down. In, Ga and Zn count as bonded to O within 2.65, 2.35 and 2.5 Å, and to H within 2.45, 2.2 and 2.25, and H to O within 1.3.", "film's_making": "The film is modelled by 7 cubic, periodic and stoichiometric cells of 174 atoms, with no surface and no hydrogen of their own. A learned potential cooled each from a melt, at 10 K/ps from 1,900 to 700 K, at no pressure. 1 more of this film's cells was dropped for beginning to crystallise. r²SCAN relaxed the cells to zero pressure, though a cube keeps a shear stress of about 1 GPa, and aged them: it put a vacancy (neutral, and +2) or a proton at each O, or a hydride beside each metal atom, relaxed, undid that and relaxed again, and kept any form that was over 0.04 eV lower with no O–O or metal–metal bond. A wider search can still find lower ones. A sputtered or ALD film isn't made so, and its structure may differ.", "known_errors": "Against PySCF's r²SCAN with all electrons in 11 small molecules, the gradients at In, Ga and Zn were on average 10 to 12% too small with the usual potentials, and 2 to 4% with semicore ones, which free the next s and p shells. With either they were about 4% too small at O, and 3% too large at H. In four cells of amorphous InGaZnO₄, semicore potentials raised In's by 10%, Ga's by 9% and Zn's by 4%. No value here is corrected for that. In five defects' cells with the usual potentials, a cutoff of 600 eV or four k-points moved an element's in r²SCAN by under 1% on average. No larger cell was tried, and no second code has repeated a film.", "lab_check": "Against seven measured couplings of Zn, Ga and O in crystalline oxides and hydroxides, r²SCAN's median miss was 20%, which misses our bar of 15%, LAK's 20% and HSE06's 18%. r²SCAN's were 20 to 26% too small at three Ga, 43% at the one Zn, and up to 17% too large at three O. With semicore potentials, which we tried afterwards, its median miss was 18%. We found none at In or H, or in a film.", "series": "Quadrupole couplings: added H atoms in amorphous In–Ga–Zn oxide (In:Ga:Zn = 4:1:1)", "cell": {"name": "cell 1, site 134", "atoms_with_no_defect": "In48 Ga12 Zn12 O102", "side_Å": 13.16, "film's_density_g/cm³": 6.37}, "charge": "−1", "hydrogen_is": "a hydroxyl", "atoms_within_4_Å_of_the_defect_or_described_below,_by_their_numbers_in_this_cell,_xyz_in_Å": "H 174: 0.00 0.00 0.00; O 120: 0.49 0.81 0.22; O 82: 0.90 -1.86 0.15; O 106: -1.75 1.47 -0.54; In 18: 1.62 0.00 1.75; In 19: 0.20 1.69 -1.79; O 143: -1.49 -1.44 -1.51; In 20: -2.71 -0.51 -0.08; In 4: -1.28 2.10 1.51; In 17: 2.38 -1.12 -1.19; O 134: -0.06 0.79 2.99; O 167: -2.46 0.18 1.95; O 81: 2.30 0.96 -2.02; O 96: 3.32 -0.23 0.48; In 14: -0.43 -3.24 -0.88; O 123: -1.00 -2.04 2.83; O 131: 2.03 -1.83 2.77; Ga 53: -1.31 -0.42 3.68; O 147: 2.39 1.74 2.69; In 0: -1.33 1.01 -4.08", "about_this_form": ["In r²SCAN this form's highest filled level lies over the conduction edge or within 0.3 eV of it, so in a larger cell the band may take its electrons.", "Its H is bonded as at charge +1, and metals nearby trap the two further electrons. Except in Ga-rich films with no In, such forms nearly always lie over their site's form at +1 in HSE06, even with the Fermi level at the conduction edge.", "The film doesn't go back once this defect is undone, so its changes include a lasting rearrangement."], "nuclei": [{"nucleus": "²H of atom 174", "is": "a hydroxyl's H", "neighbours_(and_how_many_O_each_metal_has)": "nearest O at 0.973 and 2.08 Å; its O has In at 2.07 Å (6 O), In at 2.21 Å (4 O), In at 2.54 Å (7 O)", "C_Q_MHz": {"r²SCAN": 0.273, "LAK": 0.272, "HSE06": 0.275}, "η": {"r²SCAN": 0.07, "LAK": 0.07, "HSE06": 0.07}}, {"nucleus": "¹⁷O of atom 120", "is": "a hydroxyl's O", "neighbours_(and_how_many_O_each_metal_has)": "In at 2.07 Å (6 O), In at 2.21 Å (4 O), In at 2.54 Å (7 O); H at 0.973 Å", "from_the_defect_Å": 0.97, "in_the_perfect_film": "In at 2.06 Å (5 O), In at 2.07 Å (6 O), In at 2.13 Å (6 O)", "moved_from_there_Å": 0.58, "in_the_perfect_film_in_r²SCAN": {"C_Q_MHz": 4.07, "η": 0.18}, "C_Q_MHz": {"r²SCAN": -6.05, "LAK": -6.47, "HSE06": -5.95}, "η": {"r²SCAN": 0.91, "LAK": 0.8, "HSE06": 0.96}}, {"nucleus": "¹¹⁵In of atom 0", "is": "a metal with a share of the trapped electrons", "neighbours": "O at 2.13, 2.18, 2.25 and 2.30 Å; nearest metal In at 2.84 Å", "from_the_defect_Å": 4.41, "in_the_perfect_film": "O at 2.06, 2.09, 2.11, 2.20 and 2.24 Å; nearest metal In at 3.27 Å", "moved_from_there_Å": 0.14, "s_electrons_gained_in_r²SCAN": 0.11, "in_the_perfect_film_in_r²SCAN": {"C_Q_MHz": 282, "η": 0.23}, "C_Q_MHz": {"r²SCAN": 275, "LAK": 276, "HSE06": 291}, "η": {"r²SCAN": 0.57, "LAK": 0.64, "HSE06": 0.6}}, {"nucleus": "¹¹⁵In of atom 19", "is": "a metal with a share of the trapped electrons", "neighbours": "O at 2.07, 2.21, 2.24 and 2.33 Å; nearest metal In at 2.84 Å", "from_the_defect_Å": 2.47, "in_the_perfect_film": "O at 2.05, 2.06, 2.09, 2.11 and 2.31 Å; nearest metal In at 3.21 Å", "moved_from_there_Å": 0.84, "s_electrons_gained_in_r²SCAN": 0.1, "in_the_perfect_film_in_r²SCAN": {"C_Q_MHz": 229, "η": 0.69}, "C_Q_MHz": {"r²SCAN": -136, "LAK": -149, "HSE06": -153}, "η": {"r²SCAN": 0.86, "LAK": 0.78, "HSE06": 0.78}}], "other_atoms_within_4_Å": {"columns": "the atom (and its neighbours), its distance from the defect in Å, C_Q in MHz in the perfect film in r²SCAN, the same here in r²SCAN, LAK and HSE06, and η here in r²SCAN", "rows": ["O 82 (In4) 2.07 2.76 2.81 2.68 2.89 0.30", "O 106 (In4, was In3) 2.35 4.76 -1.23 -1.24 -1.16 0.38", "In 18 (6 O) 2.38 -202 117 115 122 0.76", "O 143 (In3) 2.56 5.31 4.46 4.23 4.68 0.66", "In 20 (5 O, was 4 O) 2.76 -256 -128 -126 -137 0.88", "In 4 (7 O, was 6 O) 2.88 120 204 201 213 0.73", "In 17 (5 O) 2.89 -329 -304 -302 -321 0.95", "O 134 (In2Ga2) 3.10 -2.44 -1.70 -1.63 -1.75 0.67", "O 167 (In3Ga) 3.14 3.49 2.70 2.51 2.88 0.52", "O 81 (In3Zn) 3.21 1.50 1.57 1.55 1.56 0.75", "O 96 (In3Ga) 3.36 -1.76 1.15 1.04 1.25 0.88", "In 14 (6 O) 3.38 160 149 147 156 0.91", "O 123 (In2Ga) 3.63 3.84 4.07 3.72 4.32 0.38", "O 131 (In3Zn) 3.89 -2.33 -2.68 -2.51 -2.81 0.68", "Ga 53 (5 O) 3.93 -17.8 -16.2 -16.3 -16.8 0.91", "O 147 (In3Ga) 3.99 1.91 2.21 2.07 2.34 0.63"]}, "run_times": ["r²SCAN ground state, with core levels and field gradients, in VASP, 2 runs (174 to 175 atoms): 475 to 735 s each on 16 vCPUs (AMD EPYC, Intel Xeon).", "LAK ground state, with core levels and field gradients, in VASP (175 atoms): 1,422 s on 16 vCPUs (AMD EPYC).", "HSE06 ground state, with core levels and field gradients, in VASP (175 atoms): 2,768 s on 16 vCPUs (Intel Xeon)."]}